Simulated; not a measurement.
{"material": "Fm-3m HfN(100) on Pnma Ni₂Si(100)", "family": "joints between two conductors", "design": {"substrate": "Ni2Si", "film": "HfN", "fit": 1}, "method": "One abrupt interface between two stoichiometric slabs in vacuum, at 0 K, with the film strained to the substrate. Indices are on the axes of each space group's standard setting. Each crystal was relaxed beforehand in r²SCAN+rVV10 in VASP. The learned potential PET-MAD ranked its faces and endings, and with D3 chose the arrangement, and but for magnetic metals and some other magnets set the film's thinning and inner displacements and each slab's far face, which DFT holds as they are. r²SCAN+rVV10 in our DFT code (PAW, 480 eV, dipole correction) relaxed up to 6 Å on each side of the interface, and the same atoms of each slab alone, for up to three pairs of endings. The values are those of the pair with the highest work of separation less the cost of its two cuts, which is the potential's less what the bare slabs gain in DFT.", "check_against_measurements": {"summary": "The works were compared with published values for 30 pairs. The 6 pairs of solid elements, whose values rest on estimated surface energies, were 0.27 J/m² off (root mean square), but the 24 of a metal on a carbide, nitride or boride, mostly measured as liquid drops and then raised by 28% (the median by which the solid metals' calculated surface energies exceed their liquids' measured surface tensions), were 1.3 J/m² too high on average, and their differences hardly beat predicting none (1.15 against 1.26 J/m²). The work functions of 41 faces, nearly all of elements, were 0.31 eV off, and 0.11 eV too low on average. Works between other compounds, and the distance, are unchecked. About a fifth of the library was added after this comparison: most of its magnets, ordered alloys and semimetals, every crystal of over 24 atoms, and those with Pr, Nd or a noble gas.", "properties": {"work of separation": {"bar": "missed, with an error in a change of 1.18 J/m², against a bar of 0.45 and 1.44 for predicting no change", "least_change_taken_as_resolved": "1.45 J/m²"}, "contact potential": {"bar": "missed, with an error in a change of 0.41 eV, against a bar of 0.30 and 0.82 for predicting no change", "least_change_taken_as_resolved": "0.45 eV"}}}, "warnings": ["Nothing tests how far the two crystals would react in time, or whether this interface could be grown. Other faces, endings or oxygen contents can give very different values."], "substrate": {"formula": "Ni2Si", "space_group": "Pnma", "lattice_lengths_A": [4.913, 3.698, 6.996], "face": "(100)", "cells_in_the_ending": 1, "outer_planes_before_relaxing": "Ni, Ni at 0.4 Å, NiSi at 1.1 Å, NiSi at 1.7 Å", "on_the_relaxed_bare_face": "each element's outermost atom lies at a depth of 0.0 Å for Ni and 0.8 Å for Si", "bare_work_function_eV": 4.58}, "film": {"formula": "HfN", "space_group": "Fm-3m", "lattice_lengths_A": [4.514, 4.514, 4.514], "face": "(100)", "cells_in_the_ending": 1, "outer_planes_before_relaxing": "HfN, HfN at 2.3 Å", "on_the_relaxed_bare_face": "each element's outermost atom lies at a depth of 0.0 Å for N and 0.1 Å for Hf", "note": "The lattice lengths are the unstrained crystal's, and the bare levels the strained film's.", "bare_work_function_eV": 2.16}, "fit": "5 cells of HfN(100) on 2 of Ni₂Si(100), with [031] along [001], in 51.7 Å² and 120 atoms; the film is strained by +3.6% and −2.0% in the plane and +0.0% along its normal", "values": {"work_of_separation_J_per_m2": 3.58, "shortest_distance_across_A": 1.9, "contact_potential_eV": -2.42}, "standard_errors": {}, "definitions": {"work_of_separation_J_per_m2": "The energy to part the interface into two relaxed slabs, with the film still strained.", "shortest_distance_across_A": "The shortest distance between an atom of the substrate and one of the film.", "contact_potential_eV": "The film's work function less the substrate's, on the bare faces that join."}, "search": ["the learned potential PET-MAD, with D3's dispersion, relaxed 30 placings of 3 pairs of endings, and has a work of separation of 3.48 J/m² for this one", "Ni₂Si ends, before relaxing and in one cell of its face, in Ni, Ni at 0.4 Å, NiSi at 1.1 Å, NiSi at 1.7 Å", "HfN ends, before relaxing and in one cell of its face, in HfN, HfN at 2.3 Å"], "other_endings": ["in the same DFT with Ni₂Si ending in Ni, NiSi at 0.7 Å, NiSi at 1.3 Å, Ni at 2.0 Å, which ranks 0.47 J/m² behind: contact potential −2.68 eV and work of separation 3.02 J/m², with a bare work function of 4.84 eV for Ni₂Si and N–Ni nearest across (its joined cell's furthest atom, of Ni, moved 0.45 Å)", "in the same DFT with Ni₂Si ending in NiSi, NiSi at 0.7 Å, Ni at 1.4 Å, Ni at 1.8 Å, which ranks 0.87 J/m² behind: contact potential −2.52 eV and work of separation 2.71 J/m², with a bare work function of 4.68 eV for Ni₂Si and N–Ni nearest across (its joined cell's furthest atom, of Ni, moved 1.02 Å)"], "bonding": "shortest distance across 1.90 Å (N–Ni, the film's atom first); contacts within 1.17 times their covalent radii and 0.7 Å of both atoms' shortest: N–Ni 7.7 per nm² at 1.90–2.27 Å, Hf–Ni 13.5 per nm² at 2.52–3.11 Å, Hf–Si 9.7 per nm² at 2.93–3.31 Å", "structure": {"cell_A": [[0.0, 6.996, 0.0], [-7.396, 0.0, 0.0], [0.0, 0.0, 38.4]], "symbols": "Ni Si Si Ni Ni Ni Ni Si Si Ni Ni Ni Ni Si Si Ni Ni Ni Ni Si Si Ni Ni Ni Ni Si Si Ni Ni Ni Ni Si Si Ni Ni Ni Ni Si Si Ni Ni Ni Ni Si Si Ni Ni Ni Ni Si Si Ni Ni Ni Ni Si Si Ni Ni Ni Hf N Hf N Hf N Hf N Hf N Hf N Hf N Hf N Hf N Hf N Hf N Hf N Hf N Hf N Hf N Hf N Hf N Hf N Hf N Hf N Hf N Hf N Hf N Hf N Hf N Hf N Hf N Hf N Hf N Hf N", "substrate_atoms": 60, "positions_from_the_learned_potential_A": [[-2.77, 0.46, 7.07], [-2.77, 2.73, 7.15], [-0.92, 6.28, 7.53], [-0.92, 3.98, 7.66], [-0.92, 1.61, 8.22], [-2.77, 5.44, 8.62], [-2.77, 3.05, 9.42], [-2.77, 0.75, 9.38], [-0.92, 4.26, 9.93], [-0.92, 6.56, 10.01], [-0.93, 1.97, 10.72], [-2.77, 4.97, 11.12], [-2.77, 0.42, 11.69], [-2.77, 2.7, 11.9], [-0.92, 6.2, 12.3], [-0.92, 3.92, 12.49], [-0.93, 1.46, 13.12], [-2.78, 5.5, 13.51], [-2.78, 3.05, 14.14], [-2.78, 0.76, 14.3], [-0.93, 4.23, 14.78], [-0.92, 6.55, 14.88], [-0.98, 2.01, 15.59], [-2.73, 4.99, 15.92], [-2.82, 0.42, 16.55], [-2.79, 2.56, 17.12], [-0.89, 6.07, 17.13], [-1.02, 3.83, 17.37], [-0.88, 1.26, 17.95], [-2.9, 5.69, 18.23], [-6.47, 0.46, 7.07], [-6.47, 2.73, 7.15], [-4.62, 6.28, 7.53], [-4.62, 3.98, 7.66], [-4.62, 1.61, 8.22], [-6.47, 5.44, 8.62], [-6.47, 3.05, 9.42], [-6.47, 0.75, 9.38], [-4.62, 4.26, 9.93], [-4.62, 6.56, 10.01], [-4.62, 1.97, 10.72], [-6.47, 4.97, 11.12], [-6.47, 0.42, 11.69], [-6.47, 2.7, 11.9], [-4.62, 6.2, 12.3], [-4.62, 3.92, 12.49], [-4.62, 1.47, 13.12], [-6.47, 5.48, 13.51], [-6.48, 3.03, 14.19], [-6.47, 0.74, 14.25], [-4.61, 4.25, 14.76], [-4.63, 6.55, 14.88], [-4.61, 2.0, 15.57], [-6.48, 4.97, 15.9], [-6.5, 0.45, 16.52], [-6.49, 2.75, 16.91], [-4.77, 6.27, 17.16], [-4.51, 3.95, 17.15], [-4.74, 1.59, 18.06], [-6.43, 4.93, 18.24], [-3.31, 6.09, 31.14], [-5.53, 6.79, 31.33], [-5.53, 6.79, 28.99], [-3.32, 6.09, 29.01], [-3.32, 6.09, 26.74], [-5.54, 6.79, 26.74], [-5.54, 6.79, 24.49], [-3.32, 6.09, 24.51], [-3.32, 6.08, 22.27], [-5.54, 6.79, 22.16], [-5.56, 6.8, 19.89], [-3.31, 6.07, 20.1], [-0.36, 0.5, 31.14], [-2.57, 1.2, 31.33], [-2.58, 1.19, 28.99], [-0.36, 0.5, 29.01], [-0.36, 0.5, 26.74], [-2.58, 1.2, 26.74], [-2.58, 1.19, 24.49], [-0.36, 0.49, 24.5], [-0.36, 0.51, 22.25], [-2.58, 1.19, 22.16], [-2.59, 1.19, 19.87], [-0.35, 0.53, 20.01], [-1.83, 3.29, 31.14], [-4.05, 3.99, 31.33], [-4.05, 3.99, 28.99], [-1.84, 3.29, 29.01], [-1.84, 3.29, 26.74], [-4.06, 3.99, 26.74], [-4.06, 3.99, 24.5], [-1.84, 3.29, 24.53], [-1.84, 3.29, 22.29], [-4.06, 3.99, 22.16], [-4.02, 3.95, 19.83], [-1.86, 3.29, 20.17], [-6.27, 4.69, 31.14], [-1.09, 5.39, 31.33], [-1.1, 5.39, 28.99], [-6.27, 4.69, 29.01], [-6.28, 4.69, 26.74], [-1.1, 5.39, 26.74], [-1.1, 5.4, 24.5], [-6.27, 4.69, 24.51], [-6.27, 4.69, 22.27], [-1.09, 5.4, 22.2], [-1.07, 5.37, 19.95], [-6.24, 4.68, 20.12], [-4.79, 1.9, 31.14], [-7.01, 2.6, 31.33], [-7.01, 2.59, 28.99], [-4.79, 1.89, 29.01], [-4.8, 1.89, 26.74], [-7.02, 2.59, 26.74], [-7.01, 2.59, 24.5], [-4.8, 1.89, 24.49], [-4.8, 1.89, 22.25], [-7.01, 2.59, 22.16], [-7.04, 2.62, 19.82], [-4.81, 1.89, 20.03]], "relaxed_positions_A": [[-2.77, 0.46, 7.07], [-2.77, 2.73, 7.15], [-0.92, 6.28, 7.53], [-0.92, 3.98, 7.66], [-0.92, 1.61, 8.22], [-2.77, 5.44, 8.62], [-2.77, 3.05, 9.42], [-2.77, 0.75, 9.38], [-0.92, 4.26, 9.93], [-0.92, 6.56, 10.01], [-0.93, 1.97, 10.72], [-2.77, 4.97, 11.12], [-2.77, 0.42, 11.69], [-2.77, 2.7, 11.9], [-0.92, 6.2, 12.3], [-0.92, 3.92, 12.49], [-0.93, 1.42, 13.16], [-2.78, 5.56, 13.55], [-2.77, 3.05, 14.13], [-2.77, 0.79, 14.43], [-0.94, 4.23, 14.79], [-0.92, 6.55, 14.95], [-0.95, 2.04, 15.63], [-2.73, 4.98, 15.97], [-2.82, 0.43, 16.65], [-2.78, 2.57, 17.22], [-0.89, 6.09, 17.21], [-1.0, 3.85, 17.39], [-0.87, 1.28, 18.03], [-2.89, 5.67, 18.31], [-6.47, 0.46, 7.07], [-6.47, 2.73, 7.15], [-4.62, 6.28, 7.53], [-4.62, 3.98, 7.66], [-4.62, 1.61, 8.22], [-6.47, 5.44, 8.62], [-6.47, 3.05, 9.42], [-6.47, 0.75, 9.38], [-4.62, 4.26, 9.93], [-4.62, 6.56, 10.01], [-4.62, 1.97, 10.72], [-6.47, 4.97, 11.12], [-6.47, 0.42, 11.69], [-6.47, 2.7, 11.9], [-4.62, 6.2, 12.3], [-4.62, 3.92, 12.49], [-4.62, 1.42, 13.16], [-6.47, 5.54, 13.55], [-6.47, 3.05, 14.16], [-6.47, 0.79, 14.4], [-4.6, 4.24, 14.79], [-4.63, 6.54, 14.96], [-4.61, 2.03, 15.63], [-6.48, 4.93, 15.95], [-6.49, 0.43, 16.62], [-6.48, 2.73, 17.04], [-4.75, 6.26, 17.25], [-4.52, 3.96, 17.22], [-4.72, 1.6, 18.16], [-6.43, 4.97, 18.33], [-3.33, 6.1, 31.25], [-5.55, 6.8, 31.44], [-5.55, 6.8, 29.09], [-3.33, 6.1, 29.12], [-3.33, 6.1, 26.85], [-5.55, 6.8, 26.85], [-5.55, 6.8, 24.57], [-3.34, 6.11, 24.62], [-3.32, 6.09, 22.35], [-5.55, 6.81, 22.25], [-5.57, 6.82, 20.01], [-3.33, 6.08, 20.18], [-0.37, 0.51, 31.25], [-2.59, 1.21, 31.44], [-2.59, 1.2, 29.09], [-0.37, 0.51, 29.12], [-0.37, 0.51, 26.85], [-2.59, 1.21, 26.85], [-2.59, 1.2, 24.58], [-0.37, 0.5, 24.62], [-0.4, 0.53, 22.36], [-2.6, 1.2, 22.25], [-2.59, 1.21, 19.96], [-0.37, 0.55, 20.12], [-1.85, 3.3, 31.25], [-4.07, 4.01, 31.44], [-4.07, 4.0, 29.09], [-1.85, 3.3, 29.12], [-1.85, 3.3, 26.85], [-4.07, 4.0, 26.85], [-4.07, 4.0, 24.58], [-1.86, 3.3, 24.65], [-1.86, 3.3, 22.38], [-4.09, 4.0, 22.25], [-4.04, 3.97, 19.94], [-1.88, 3.31, 20.27], [-6.29, 4.7, 31.25], [-1.11, 5.4, 31.44], [-1.11, 5.4, 29.09], [-6.29, 4.7, 29.12], [-6.29, 4.7, 26.85], [-1.11, 5.4, 26.85], [-1.12, 5.4, 24.58], [-6.29, 4.7, 24.62], [-6.29, 4.71, 22.35], [-1.11, 5.41, 22.29], [-1.08, 5.39, 20.05], [-6.27, 4.71, 20.21], [-4.81, 1.91, 31.25], [-7.03, 2.61, 31.44], [-7.03, 2.6, 29.09], [-4.81, 1.9, 29.12], [-4.81, 1.91, 26.85], [-7.03, 2.6, 26.85], [-7.04, 2.61, 24.57], [-4.82, 1.91, 24.61], [-4.81, 1.9, 22.34], [-7.02, 2.61, 22.25], [-7.07, 2.64, 19.94], [-4.83, 1.89, 20.12]], "largest_force_eV_per_A": 0.059}, "run_times": ["structure search with the learned potential PET-MAD and D3 (120 atoms): 214 s on 16 vCPUs (AMD EPYC).", "r²SCAN+rVV10 relaxation of a slab in our DFT code, 7 runs (60 to 120 atoms): 44 to 262 s each on 16 vCPUs (AMD EPYC).", "r²SCAN+rVV10 single point of a slab in our DFT code, 7 runs (60 to 120 atoms): 72 to 390 s each on 16 vCPUs (AMD EPYC, Intel Xeon)."]}